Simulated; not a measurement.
{"material": "LaScO₃/BaZrO₃ on Ba₀.₅Pb₀.₅SnO₃(001)", "family": "junctions of perovskite oxides", "design": {"substrate": "Ba0.5Pb0.5SnO3", "face": "001", "first": "LaScO3", "second": "BaZrO3"}, "junction": "LaScO₃/BaZrO₃ on Ba₀.₅Pb₀.₅SnO₃(001)", "structure": "perovskite", "substrate": "Ba₀.₅Pb₀.₅SnO₃", "face": "(001)", "method": {"program": "dft", "version": "0.2.0 for most permittivities and relaxations of superlattices", "settings": "PAW at 520 eV. Each layer is relaxed in r²SCAN as a strained bulk crystal. Its band edges are those of a dielectric-dependent hybrid, which is PBE0 with its share of exact exchange set once to the inverse of the layer's electronic permittivity in r²SCAN. r²SCAN adds the shifts from a finer k-mesh and from spin–orbit coupling. The potentials at the atoms of an r²SCAN superlattice line up the two layers, whose middles are held while the interfaces relax, and the barriers are the mean of its two interfaces'."}, "check_against_measurements": {"summary": "The barrier for holes was compared with five measured junctions (Schafranek et al., 2011; Treske et al., 2015; Baniecki et al., 2017; Kim et al., 2019; Hoffmann et al., 2026), which are too few for a verdict. Two of the five are photoemission values that their authors think 0.3 and 0.4 eV too small, and two more junctions were left out since laboratories disagree. Its mean error was 0.58 eV in a value, more than the measured values' mean size of 0.34 eV, and 0.43 eV in a change between two junctions, which beats predicting no change (0.73 eV) only through one of the five. Two barriers calculated as 1.1 eV were measured as 0.16 and 0.30 eV, and one calculated as −0.54 eV as 0.15 eV. HSE06, which hadn't been chosen beforehand, did better on the same five, with 0.37 eV in a value and 0.16 eV in a change. The barrier for electrons did worse than predicting no change, with a mean error of 1.2 eV on six junctions, whose values were derived from valence offsets and gaps, or from tunnelling fits that their authors call underestimates (Kim et al., 2017 and 2019; Cho et al., 2021). Alloys and the gaps are unchecked.", "properties": {"barrier for holes": {"bar": "missed, with too few cases, an error in a change of 0.43 eV, against a bar of 0.35 and 0.73 for predicting no change, and an error in a value of 0.58 eV, against a bar of 0.17", "least_change_taken_as_resolved": "0.75 eV"}}, "failed": {"barrier for electrons": "an error in a change of 0.83 eV, against a bar of 0.13 and 0.27 for predicting no change"}}, "warnings": "An alloy is one small ordered cell, the interfaces are undoped, and the atoms don't vibrate. Whether a layer could be grown, or would relax its strain, separate or take another structure, is untested. Each bulk layer keeps a centre of inversion, so a ferroelectric is calculated unpolarised. The superlattice's free planes can polarise. In five junctions with a titanate, barring their moves in the plane changed the r²SCAN line-up by up to 0.05 eV. Relaxed in the DFT code's r²SCAN, eleven alloys' lattice constants lay from 0.1% below to 0.8% above the interpolated ones, so an alloy's strains can be out by that much. Two B cations in equal amounts are in rock-salt order, whose gap may be far from a random alloy's. The layers share an AO plane at one interface and a BO₂ plane at the other, and the barriers are the mean of the two. Those planes leave no charge even where the cations' valences differ, so any electron gas is left out.", "definitions": "The barrier for electrons is the second layer's conduction edge less the first's, and that for holes is the first's valence edge less the second's. Of the four methods, the last is the result, and the only one that the check against measurements speaks of. The substrate only sets the lattice in the plane. Strain is positive under tension, against a lattice that in an alloy is interpolated linearly between calculated ones.", "barriers_from_the_first_layer_into_the_second_eV": {"r²SCAN": {"electrons": -0.828, "holes": 0.27}, "HSE06": {"electrons": -1.227, "holes": 0.32}, "dielectric-dependent hybrid": {"electrons": -1.166, "holes": 0.358}, "that hybrid with spin–orbit coupling": {"electrons": -1.198, "holes": 0.383}}, "calculated_alignment": "staggered (type II)", "layers": [{"material": "LaScO₃", "is_an_ordered_model_of_an_alloy": false, "strains_along_the_cell_vectors_in_the_plane_percent": [1.19, 1.19], "principal_strains_in_the_plane_percent": [1.19, 1.19], "strain_along_the_growth_percent": -1.04, "mean_bonds_A": {"Sc–O": 2.116}, "mean_B_O_B_angles_degrees": {"in the plane": 149.6, "across the plane": 146.0}, "electronic_permittivity_r2scan": 4.63, "share_of_exact_exchange": 0.216, "orbitals_of_the_edges_r2scan": {"valence": {"O 2p": 0.976, "La 5p": 0.006, "La 5d": 0.01}, "conduction": {"O 2p": 0.02, "Sc 3d": 0.629, "La 5d": 0.095, "La 4f": 0.254}}, "gap_eV": {"r²SCAN": 4.395, "HSE06": 5.725, "dielectric-dependent hybrid": 6.123, "that hybrid with spin–orbit coupling": 6.104}, "structure_before_relaxing_A": {"symbols": ["O", "O", "O", "O", "O", "O", "O", "O", "O", "O", "O", "O", "Sc", "Sc", "Sc", "Sc", "La", "La", "La", "La"], "cell": [[5.801, 0.0, 0.0], [0.0, 5.801, 0.0], [0.0, 0.0, 8.049847]], "positions": [[1.305225, 1.595275, -0.201263], [4.205725, 1.305225, 0.201263], [1.595275, 4.495775, -0.201263], [4.495775, 4.205725, 0.201263], [0.290025, 0.0, 2.012462], [2.610475, 2.9005, 2.012462], [1.305225, 1.595275, 4.226187], [4.205725, 1.305225, 3.82366], [1.595275, 4.495775, 4.226187], [4.495775, 4.205725, 3.82366], [-0.290025, 0.0, 6.037385], [3.190525, 2.9005, 6.037385], [0.0, 0.0, 0.0], [2.9005, 2.9005, 0.0], [0.0, 0.0, 4.024923], [2.9005, 2.9005, 4.024923], [2.9005, 0.0, 2.012462], [0.0, 2.9005, 2.012462], [2.9005, 0.0, 6.037385], [0.0, 2.9005, 6.037385]]}, "structure_after_relaxing_A": {"symbols": ["O", "O", "O", "O", "O", "O", "O", "O", "O", "O", "O", "O", "Sc", "Sc", "Sc", "Sc", "La", "La", "La", "La"], "cell": [[5.801, 0.0, 0.0], [0.0, 5.801, 0.0], [0.0, 0.0, 8.022309]], "positions": [[1.196067, 1.713801, 7.603106], [4.096567, 1.186699, 0.419202], [1.704433, 4.614301, 7.603106], [4.604933, 4.087199, 0.419202], [0.58208, 0.192276, 2.005577], [2.31842, 3.092776, 2.005577], [1.196067, 1.713801, 4.430357], [4.096567, 1.186699, 3.591952], [1.704433, 4.614301, 4.430357], [4.604933, 4.087199, 3.591952], [5.21892, -0.192276, 6.016731], [3.48258, 2.708224, 6.016731], [0.0, 0.0, -0.0], [2.9005, 2.9005, -0.0], [0.0, 0.0, 4.011154], [2.9005, 2.9005, 4.011154], [2.950229, -0.240248, 2.005577], [-0.049729, 2.660252, 2.005577], [2.850771, 0.240248, 6.016731], [0.049729, 3.140748, 6.016731]]}}, {"material": "BaZrO₃", "is_an_ordered_model_of_an_alloy": false, "strains_along_the_cell_vectors_in_the_plane_percent": [-2.46, -2.46], "principal_strains_in_the_plane_percent": [-2.46, -2.46], "strain_along_the_growth_percent": 1.66, "mean_bonds_A": {"Zr–O": 2.091}, "mean_B_O_B_angles_degrees": {"in the plane": 165.6, "across the plane": 180.0}, "electronic_permittivity_r2scan": 4.51, "share_of_exact_exchange": 0.222, "orbitals_of_the_edges_r2scan": {"valence": {"O 2p": 0.986, "Ba 5p": 0.006}, "conduction": {"O 2p": 0.012, "Zr 4d": 0.988}}, "gap_eV": {"r²SCAN": 3.837, "HSE06": 4.818, "dielectric-dependent hybrid": 5.315, "that hybrid with spin–orbit coupling": 5.289}, "structure_before_relaxing_A": {"symbols": ["O", "O", "O", "O", "O", "O", "O", "O", "O", "O", "O", "O", "Zr", "Zr", "Zr", "Zr", "Ba", "Ba", "Ba", "Ba"], "cell": [[5.801, 0.0, 0.0], [0.0, 5.801, 0.0], [0.0, 0.0, 8.536366]], "positions": [[1.305225, 1.595275, -0.213417], [4.205725, 1.305225, 0.213417], [1.595275, 4.495775, -0.213417], [4.495775, 4.205725, 0.213417], [0.290039, 0.0, 2.134092], [2.610461, 2.9005, 2.134092], [1.595275, 1.305225, 4.481601], [4.495775, 1.595275, 4.054766], [1.305225, 4.205725, 4.481601], [4.205725, 4.495775, 4.054766], [-0.290039, 0.0, 6.402275], [3.190539, 2.9005, 6.402275], [0.0, 0.0, 0.0], [2.9005, 2.9005, 0.0], [0.0, 0.0, 4.268183], [2.9005, 2.9005, 4.268183], [2.9005, 0.0, 2.134092], [0.0, 2.9005, 2.134092], [2.9005, 0.0, 6.402275], [0.0, 2.9005, 6.402275]]}, "structure_after_relaxing_A": {"symbols": ["O", "O", "O", "O", "O", "O", "O", "O", "O", "O", "O", "O", "Zr", "Zr", "Zr", "Zr", "Ba", "Ba", "Ba", "Ba"], "cell": [[5.801, 0.0, 0.0], [0.0, 5.801, 0.0], [0.0, 0.000698, 8.549658]], "positions": [[1.266476, 1.63473, 8.549461], [4.166976, 1.266468, 0.000197], [1.634024, 4.53523, 8.549461], [4.534524, 4.166968, 0.000197], [0.000791, 0.000174, 2.137415], [2.899709, 2.900674, 2.137415], [1.634024, 1.266817, 4.275026], [4.534524, 1.634381, 4.274632], [1.266476, 4.167317, 4.275026], [4.166976, 4.534881, 4.274632], [5.800209, 0.000523, 6.412244], [2.901291, 2.901023, 6.412244], [0.0, 0.0, 0.0], [2.9005, 2.9005, -0.0], [-0.0, 0.000349, 4.274829], [2.9005, 2.900849, 4.274829], [2.901011, 0.000174, 2.137415], [-0.000511, 2.900674, 2.137415], [2.899989, 0.000523, 6.412244], [0.000511, 2.901023, 6.412244]]}}], "superlattice": {"thicknesses_A": {"BaZrO₃": 23.5, "LaScO₃": 26.1}, "atoms_held": [1, 3, 6, 8, 11, 14, 17, 20, 23, 26, 29, 31, 34, 36, 39, 42, 45, 48, 51, 53, 56, 59, 63, 66, 70, 73, 76, 79, 82, 85, 89, 92, 95, 98, 102, 105, 108, 111, 115, 118], "structure_before_relaxing_A": {"symbols": ["O", "O", "O", "O", "O", "O", "O", "O", "O", "O", "O", "O", "O", "O", "O", "O", "O", "O", "O", "O", "O", "O", "O", "O", "O", "O", "O", "O", "O", "O", "O", "O", "O", "Zr", "Zr", "Zr", "Zr", "Zr", "Zr", "Zr", "Zr", "Zr", "Zr", "Zr", "Ba", "Ba", "Ba", "Ba", "Ba", "Ba", "Ba", "Ba", "Ba", "Ba", "Ba", "O", "O", "O", "O", "O", "O", "O", "O", "O", "O", "O", "O", "O", "O", "O", "O", "O", "O", "O", "O", "O", "O", "O", "O", "O", "O", "O", "O", "O", "O", "O", "O", "O", "O", "O", "O", "O", "O", "O", "Sc", "Sc", "Sc", "Sc", "Sc", "Sc", "Sc", "Sc", "Sc", "Sc", "Sc", "Sc", "Sc", "La", "La", "La", "La", "La", "La", "La", "La", "La", "La", "La", "La", "La"], "cell": [[5.801, 0.0, 0.0], [0.0, 5.801, 0.0], [0.0, 0.00192, 49.584064]], "positions": [[1.266476, 1.635952, 49.583867], [1.266476, 1.63473, 8.549461], [1.266476, 1.635428, 17.099119], [4.166976, 1.267166, 8.549855], [4.166976, 1.267864, 17.099513], [1.634024, 4.536452, 49.583867], [1.634024, 4.53523, 8.549461], [1.634024, 4.535928, 17.099119], [4.534524, 4.167666, 8.549855], [4.534524, 4.168364, 17.099513], [0.000791, 0.000174, 2.137415], [0.000791, 0.000872, 10.687073], [0.000791, 0.00157, 19.236731], [2.899709, 2.900674, 2.137415], [2.899709, 2.901372, 10.687073], [2.899709, 2.90207, 19.236731], [1.634024, 1.266817, 4.275026], [1.634024, 1.267515, 12.824684], [1.634024, 1.268213, 21.374342], [4.534524, 1.634381, 4.274632], [4.534524, 1.635079, 12.82429], [4.534524, 1.635777, 21.373948], [1.266476, 4.167317, 4.275026], [1.266476, 4.168015, 12.824684], [1.266476, 4.168713, 21.374342], [4.166976, 4.534881, 4.274632], [4.166976, 4.535579, 12.82429], [4.166976, 4.536277, 21.373948], [5.800209, 0.000523, 6.412244], [5.800209, 0.001221, 14.961902], [2.901291, 2.901023, 6.412244], [2.901291, 2.901721, 14.961902], [2.901291, 2.902419, 23.51156], [-0.0, 0.0, -0.0], [-0.0, 0.000698, 8.549658], [-0.0, 0.001396, 17.099316], [2.9005, 2.901198, 8.549658], [2.9005, 2.901896, 17.099316], [-0.0, 0.000349, 4.274829], [-0.0, 0.001047, 12.824487], [-0.0, 0.001745, 21.374145], [2.9005, 2.900849, 4.274829], [2.9005, 2.901547, 12.824487], [2.9005, 2.902245, 21.374145], [2.901011, 0.000174, 2.137415], [2.901011, 0.000872, 10.687073], [2.901011, 0.00157, 19.236731], [5.800489, 2.900674, 2.137415], [5.800489, 2.901372, 10.687073], [5.800489, 2.90207, 19.236731], [2.899989, 0.000523, 6.412244], [2.899989, 0.001221, 14.961902], [0.000511, 2.901023, 6.412244], [0.000511, 2.901721, 14.961902], [0.000511, 2.902419, 23.51156], [1.196067, 1.715721, 25.097934], [1.196067, 1.715721, 33.120243], [1.196067, 1.715721, 41.142552], [4.096567, 1.188618, 25.936339], [4.096567, 1.188618, 33.958648], [4.096567, 1.188618, 41.980957], [4.096567, 1.186699, 0.419202], [1.704433, 4.61622, 25.097934], [1.704433, 4.61622, 33.120243], [1.704433, 4.61622, 41.142552], [4.604933, 4.089118, 25.936339], [4.604933, 4.089118, 33.958648], [4.604933, 4.089118, 41.980957], [4.604933, 4.087199, 0.419202], [0.58208, 0.194196, 27.522714], [0.58208, 0.194196, 35.545023], [0.58208, 0.194196, 43.567332], [2.31842, 3.094696, 27.522714], [2.31842, 3.094696, 35.545023], [2.31842, 3.094696, 43.567332], [1.196067, 1.715721, 29.947494], [1.196067, 1.715721, 37.969803], [1.196067, 1.715721, 45.992112], [4.096567, 1.188618, 29.109089], [4.096567, 1.188618, 37.131398], [4.096567, 1.188618, 45.153707], [1.704433, 4.61622, 29.947494], [1.704433, 4.61622, 37.969803], [1.704433, 4.61622, 45.992112], [4.604933, 4.089118, 29.109089], [4.604933, 4.089118, 37.131398], [4.604933, 4.089118, 45.153707], [5.21892, 5.610644, 23.511559], [5.21892, 5.610644, 31.533868], [5.21892, 5.610644, 39.556177], [5.21892, 5.610644, 47.578486], [3.48258, 2.710144, 31.533868], [3.48258, 2.710144, 39.556177], [3.48258, 2.710144, 47.578486], [-0.0, 0.00192, 25.517137], [-0.0, 0.00192, 33.539446], [-0.0, 0.00192, 41.561755], [2.9005, 2.90242, 25.517137], [2.9005, 2.90242, 33.539446], [2.9005, 2.90242, 41.561755], [2.9005, 2.9005, 0.0], [-0.0, 0.00192, 29.528291], [-0.0, 0.00192, 37.5506], [-0.0, 0.00192, 45.572909], [2.9005, 2.90242, 29.528291], [2.9005, 2.90242, 37.5506], [2.9005, 2.90242, 45.572909], [2.950229, 5.562672, 27.522714], [2.950229, 5.562672, 35.545023], [2.950229, 5.562672, 43.567332], [5.751271, 2.662172, 27.522714], [5.751271, 2.662172, 35.545023], [5.751271, 2.662172, 43.567332], [2.850771, 0.242168, 23.511559], [2.850771, 0.242168, 31.533868], [2.850771, 0.242168, 39.556177], [2.850771, 0.242168, 47.578486], [0.049729, 3.142668, 31.533868], [0.049729, 3.142668, 39.556177], [0.049729, 3.142668, 47.578486]]}, "structure_after_relaxing_A": {"symbols": ["O", "O", "O", "O", "O", "O", "O", "O", "O", "O", "O", "O", "O", "O", "O", "O", "O", "O", "O", "O", "O", "O", "O", "O", "O", "O", "O", "O", "O", "O", "O", "O", "O", "Zr", "Zr", "Zr", "Zr", "Zr", "Zr", "Zr", "Zr", "Zr", "Zr", "Zr", "Ba", "Ba", "Ba", "Ba", "Ba", "Ba", "Ba", "Ba", "Ba", "Ba", "Ba", "O", "O", "O", "O", "O", "O", "O", "O", "O", "O", "O", "O", "O", "O", "O", "O", "O", "O", "O", "O", "O", "O", "O", "O", "O", "O", "O", "O", "O", "O", "O", "O", "O", "O", "O", "O", "O", "O", "O", "Sc", "Sc", "Sc", "Sc", "Sc", "Sc", "Sc", "Sc", "Sc", "Sc", "Sc", "Sc", "Sc", "La", "La", "La", "La", "La", "La", "La", "La", "La", "La", "La", "La", "La"], "cell": [[5.801, 0.0, 0.0], [0.0, 5.801, 0.0], [0.0, 0.00192, 49.584064]], "positions": [[1.236134, 1.667683, 49.223546], [1.266476, 1.63473, 8.549461], [1.267159, 1.633331, 17.081337], [4.166976, 1.267166, 8.549855], [4.177976, 1.287235, 17.119937], [1.657793, 4.59162, 49.227657], [1.634024, 4.53523, 8.549461], [1.624872, 4.535146, 17.072792], [4.534524, 4.167666, 8.549855], [4.515121, 4.18708, 17.115927], [0.156317, 0.015226, 2.136239], [0.000791, 0.000872, 10.687073], [0.049414, -0.018154, 19.239821], [2.750848, 2.92118, 2.15206], [2.899709, 2.901372, 10.687073], [2.822869, 2.899045, 19.236979], [1.628225, 1.260885, 4.342038], [1.634024, 1.267515, 12.824684], [1.6969, 1.179019, 21.578847], [4.509706, 1.595761, 4.222467], [4.534524, 1.635079, 12.82429], [4.575953, 1.686031, 21.201755], [1.268349, 4.166296, 4.345567], [1.266476, 4.168015, 12.824684], [1.216559, 4.134783, 21.435357], [4.197014, 4.50152, 4.223593], [4.166976, 4.535579, 12.82429], [4.048009, 4.630168, 21.38872], [5.770649, 0.002699, 6.416934], [5.800209, 0.001221, 14.961902], [2.929824, 2.90229, 6.417878], [2.901291, 2.901721, 14.961902], [3.128012, 2.70427, 23.437546], [-0.041825, 0.03365, 0.038731], [0.0, 0.000698, 8.549658], [0.000705, 0.00466, 17.096163], [2.9005, 2.901198, 8.549658], [2.891072, 2.906262, 17.096218], [0.013258, -0.007724, 4.294963], [0.0, 0.001047, 12.824487], [-0.025614, 0.010881, 21.383173], [2.887133, 2.892248, 4.253803], [2.9005, 2.901547, 12.824487], [2.907619, 2.917166, 21.382047], [2.907752, -0.020502, 2.164841], [2.901011, 0.000872, 10.687073], [2.892195, 0.017423, 19.239612], [5.795625, 2.886702, 2.165928], [5.800489, 2.901372, 10.687073], [5.797851, 2.918509, 19.196271], [2.906528, -0.010338, 6.414099], [2.899989, 0.001221, 14.961902], [-0.006228, 2.890486, 6.41451], [0.000511, 2.901721, 14.961902], [0.011969, 2.932244, 23.520783], [1.275807, 1.653038, 25.34175], [1.196067, 1.715721, 33.120243], [1.198352, 1.718189, 41.142159], [4.134977, 1.172116, 25.810514], [4.096567, 1.188618, 33.958648], [4.101895, 1.19866, 41.986117], [4.093117, 1.192555, 0.164675], [1.84438, 4.685645, 25.147853], [1.704433, 4.61622, 33.120243], [1.701813, 4.618322, 41.140655], [4.63588, 4.084222, 25.896955], [4.604933, 4.089118, 33.958648], [4.600705, 4.099695, 41.987759], [4.634364, 4.09421, 0.160736], [0.567989, 0.127157, 27.546228], [0.58208, 0.194196, 35.545023], [0.586243, 0.20235, 43.56097], [2.352382, 3.12825, 27.535508], [2.31842, 3.094696, 35.545023], [2.316284, 3.104352, 43.563311], [1.206122, 1.714254, 29.929876], [1.196067, 1.715721, 37.969803], [1.18673, 1.728781, 45.98883], [4.112123, 1.192399, 29.08015], [4.096567, 1.188618, 37.131398], [4.09018, 1.18456, 45.168393], [1.711079, 4.608148, 29.970679], [1.704433, 4.61622, 37.969803], [1.717924, 4.637755, 45.984496], [4.623652, 4.077171, 29.120145], [4.604933, 4.089118, 37.131398], [4.621396, 4.083978, 45.175553], [5.435682, 5.826902, 23.451262], [5.217666, 5.612219, 31.538628], [5.21892, 5.610644, 39.556177], [5.281751, 5.656338, 47.563426], [3.490499, 2.701818, 31.536886], [3.48258, 2.710144, 39.556177], [3.431146, 2.736919, 47.560524], [0.086078, -0.039594, 25.537955], [0.0, 0.00192, 33.539446], [0.001295, 0.006462, 41.556684], [2.892752, 2.886475, 25.543258], [2.9005, 2.90242, 33.539446], [2.899371, 2.90708, 41.559778], [2.942965, 2.942675, 0.029546], [0.004264, -0.011439, 29.533508], [0.0, 0.00192, 37.5506], [0.019923, 0.005135, 45.553577], [2.921016, 2.909494, 29.533616], [2.9005, 2.90242, 37.5506], [2.885622, 2.913611, 45.571673], [2.967372, 5.573093, 27.487242], [2.950229, 5.562672, 35.545023], [2.956098, 5.569017, 43.568459], [5.787924, 2.642677, 27.520691], [5.751271, 2.662172, 35.545023], [5.74853, 2.667854, 43.566547], [2.98554, 0.179838, 23.575097], [2.851362, 0.240487, 31.534222], [2.850771, 0.242168, 39.556177], [2.868219, 0.263339, 47.586598], [0.058906, 3.140419, 31.526281], [0.049729, 3.142668, 39.556177], [0.009245, 3.131031, 47.583755]]}}, "run_times": ["r²SCAN relaxation of a strained layer in the DFT code, 4 runs (20 atoms): 49 to 101 s each on 16 vCPUs (Intel Xeon).", "r²SCAN bands and permittivity of a strained layer in the DFT code, 2 runs (20 atoms): 92 to 265 s each on 16 vCPUs (Intel Xeon).", "r²SCAN, HSE06, dielectric-dependent hybrid and spin–orbit levels of a strained layer in the DFT code, 2 runs (20 atoms): 188 to 342 s each on 16 vCPUs (Intel Xeon).", "r²SCAN relaxation of the superlattice (120 atoms): 298 s on 16 vCPUs (Intel Xeon)."]}